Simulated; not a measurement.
{"material": "amorphous Be₂Tm₂O₅ on GaN", "family": "amorphous insulators on GaN and silicon carbide", "design": {"channel": "GaN", "host": "Tm", "guest": "Be", "share": 0.5, "nitrogen": 0}, "what": "one cell of amorphous Be₂Tm₂O₅", "formula": "Be26Tm26O65", "method": "Quenched from the melt with the learned potential PET-MAD, which also gave the vibrations, and relaxed with its cell in r²SCAN (our DFT code). The gap with vibrations is from one snapshot, so its difference from the gap at rest is noisy. A gap is at Γ. It passes over one filled level for every 20 anions, and up to as many empty ones that are spread over fewer than ten atoms. The optical permittivity is from r²SCAN in VASP.", "check_against_measurements": {"summary": "Barriers for holes were compared with 18 photoemission values from three groups, mostly of simple oxides on GaN. A change of insulator within one group's values was 0.63 eV off, against 1.03 eV for predicting no change, but among the metal oxides alone it was hardly better than predicting no change. Barriers for electrons failed the same check (1.6 eV off, no better than no change), and oxynitrides, the interface's own dipole and the other properties are unchecked.", "properties": {"barrier for holes": {"bar": "missed, with an error in a change of 0.63 eV, where 0.5 was allowed and predicting no change gives 1.03", "least_change_taken_as_resolved": "0.65 eV"}}, "failed": {"barrier for electrons": "an error in a change of 1.63 eV, against a bar of 0.50 and 1.60 for predicting no change"}}, "known_limit": "Against 12 measured cases on GaN and SiC, ten of this method's conduction edges were within about 0.8 eV, as often high as low. MgO's was about 3 eV too low, and that of an oxide of Al and Ti 1.5 eV too high. So a change in the barrier for electrons between insulators was no better than predicting none. Where our DFT code holds a lanthanide's 4f shell in the core, it uses pslibrary's PAW files with an added f projector. That projector was set by agreement with VASP, so a repeat in VASP isn't wholly independent.", "caveats": ["The learned potential treated Tm as Lu. DFT has Tm with its 4f shell in the core, so the edges leave out any 4f levels.", "By our own rule, a cell is partly crystallised if its cations' strongest Bragg peak is over half a perfect crystal's. Glassy ones have 0.15 to 0.4 of it, and some lie between.", "The hybrid's gaps of these glasses can miss those of real films by about 2 eV either way. Silica's is 9.9 eV against a measured 8.9 (Afanas'ev and Stesmans, 2000), and MgO's barriers on GaN are 2.3 eV for holes and 0.1 for electrons, against a measured 1.2 and 2.8 (Supardan and colleagues, 2019)."], "quench_ps": 15.6, "partly_crystallised": false, "density_g_cm3": 7.483, "optical_permittivity_zz": 3.561, "gap_ev": {"r2scan": 5.03, "hse06": 6.07, "dielectric_dependent_pbe0": 7.109, "dielectric_dependent_pbe0_with_vibrations": 6.866}, "cations": {"Be": {"anions_around": 3.654, "median_bond_angstrom": 1.63}, "Tm": {"anions_around": 7.346, "median_bond_angstrom": 2.284}}, "largest_force_left_ev_angstrom": 0.025, "structure_from_learned_potential": {"lattice_angstrom": [[10.816, 0.0, 0.0], [0.0, 10.816, 0.0], [0.0, 0.0, 10.816]], "sites_fractional": [["O", 0.6061, 0.9316, 0.7541], ["Be", 0.688, 0.3671, 0.6284], ["O", 0.7499, 0.2301, 0.6377], ["O", 0.1559, 0.5407, 0.9308], ["Be", 0.3216, 0.576, 0.2996], ["O", 0.4343, 0.4808, 0.3228], ["Be", 0.2932, 0.9254, 0.945], ["Tm", 0.6444, 0.3384, 0.936], ["O", 0.6622, 0.5712, 0.2285], ["Be", 0.1115, 0.478, 0.4053], ["Tm", 0.8182, 0.0676, 0.4555], ["O", 0.5285, 0.744, 0.0991], ["O", 0.2183, 0.8555, 0.3879], ["Tm", 0.0759, 0.2392, 0.48], ["O", 0.8131, 0.9761, 0.1219], ["O", 0.684, 0.3515, 0.3392], ["O", 0.2156, 0.5906, 0.4022], ["O", 0.038, 0.1212, 0.862], ["Tm", 0.5982, 0.108, 0.6591], ["Be", 0.8583, 0.9038, 0.2509], ["O", 0.3974, 0.1984, 0.9909], ["O", 0.5614, 0.1964, 0.8289], ["O", 0.5365, 0.3766, 0.5697], ["O", 0.2455, 0.3199, 0.8613], ["O", 0.9681, 0.0922, 0.5918], ["Be", 0.7117, 0.4298, 0.2089], ["Tm", 0.8907, 0.2196, 0.7884], ["Tm", 0.164, 0.4466, 0.7055], ["Be", 0.2835, 0.169, 0.6434], ["Be", 0.9009, 0.9659, 0.6838], ["O", 0.9765, 0.7695, 0.4933], ["Tm", 0.5171, 0.832, 0.9096], ["O", 0.7312, 0.831, 0.9268], ["Be", 0.6846, 0.037, 0.1042], ["Tm", 0.1908, 0.1577, 0.9904], ["O", 0.8036, 0.9073, 0.5902], ["O", 0.0133, 0.3745, 0.8371], ["Be", 0.1567, 0.516, 0.0787], ["O", 0.2048, 0.0908, 0.4321], ["Tm", 0.1449, 0.0059, 0.2461], ["O", 0.8974, 0.2413, 0.3791], ["O", 0.1072, 0.8146, 0.1477], ["O", 0.2502, 0.1729, 0.1888], ["Tm", 0.625, 0.5327, 0.4296], ["O", 0.8106, 0.6615, 0.7594], ["Tm", 0.8665, 0.2117, 0.1567], ["O", 0.9838, 0.5378, 0.3506], ["Be", 0.1061, 0.0139, 0.79], ["O", 0.8102, 0.2354, 0.967], ["Be", 0.3276, 0.9855, 0.7116], ["Be", 0.1382, 0.3915, 0.9315], ["O", 0.6762, 0.4449, 0.7627], ["O", 0.4581, 0.4405, 0.93], ["O", 0.1749, 0.3547, 0.3392], ["O", 0.9504, 0.7528, 0.9534], ["Tm", 0.2895, 0.7582, 0.1188], ["Be", 0.6158, 0.9287, 0.3905], ["O", 0.2789, 0.5602, 0.1525], ["O", 0.5112, 0.6248, 0.5615], ["O", 0.2779, 0.8539, 0.6494], ["O", 0.0555, 0.4304, 0.5417], ["O", 0.1408, 0.3584, 0.0797], ["Be", 0.603, 0.257, 0.2622], ["Tm", 0.9145, 0.5863, 0.5708], ["O", 0.7811, 0.4373, 0.5289], ["O", 0.8313, 0.0186, 0.8084], ["O", 0.0308, 0.1008, 0.1076], ["Tm", 0.445, 0.0976, 0.1545], ["Tm", 0.0637, 0.7216, 0.3298], ["O", 0.3883, 0.9925, 0.8513], ["Be", 0.9481, 0.504, 0.2162], ["Be", 0.496, 0.7983, 0.2347], ["Be", 0.8277, 0.8103, 0.4752], ["O", 0.8522, 0.4102, 0.1721], ["O", 0.9687, 0.9758, 0.3357], ["O", 0.7441, 0.5613, 0.9667], ["Tm", 0.1757, 0.7389, 0.7897], ["O", 0.6725, 0.1455, 0.1969], ["O", 0.2027, 0.0686, 0.6993], ["Be", 0.7174, 0.9456, 0.8395], ["Tm", 0.3853, 0.335, 0.4398], ["Be", 0.4839, 0.1035, 0.908], ["Tm", 0.407, 0.0204, 0.4336], ["O", 0.8921, 0.7611, 0.2035], ["O", 0.2944, 0.5948, 0.6871], ["O", 0.5966, 0.3597, 0.1328], ["Tm", 0.6354, 0.772, 0.6292], ["O", 0.0231, 0.5812, 0.116], ["O", 0.7542, 0.8878, 0.3592], ["O", 0.5075, 0.8572, 0.4951], ["O", 0.6175, 0.0593, 0.4637], ["O", 0.468, 0.2018, 0.3252], ["O", 0.3993, 0.7111, 0.2907], ["O", 0.571, 0.6684, 0.8014], ["Be", 0.6979, 0.584, 0.8239], ["Be", 0.8018, 0.3421, 0.4207], ["Be", 0.374, 0.3251, 0.9245], ["Tm", 0.4756, 0.5121, 0.723], ["O", 0.574, 0.0184, 0.0096], ["O", 0.751, 0.6836, 0.4941], ["O", 0.0407, 0.6068, 0.7267], ["O", 0.0267, 0.8989, 0.7276], ["O", 0.1567, 0.9447, 0.9135], ["O", 0.404, 0.0929, 0.6173], ["O", 0.2544, 0.2963, 0.5925], ["Be", 0.9954, 0.7299, 0.098], ["Be", 0.1904, 0.3014, 0.2064], ["O", 0.313, 0.9579, 0.0947], ["Tm", 0.9551, 0.9701, 0.9722], ["Be", 0.8346, 0.7568, 0.862], ["Tm", 0.1082, 0.9402, 0.5421], ["Tm", 0.7318, 0.7077, 0.1011], ["Tm", 0.3456, 0.7226, 0.5083], ["Tm", 0.4858, 0.5223, 0.1275], ["Tm", 0.9496, 0.549, 0.902], ["O", 0.3239, 0.7739, 0.9283], ["O", 0.516, 0.9341, 0.2726]]}, "structure_after_r2scan": {"lattice_angstrom": [[10.939, -0.234, -0.259], [-0.234, 10.681, -0.211], [-0.259, -0.211, 10.778]], "sites_fractional": [["O", 0.6151, 0.9104, 0.7733], ["Be", 0.6851, 0.353, 0.6177], ["O", 0.749, 0.2128, 0.6275], ["O", 0.1374, 0.5471, 0.9314], ["Be", 0.318, 0.5745, 0.3016], ["O", 0.4143, 0.4621, 0.3159], ["Be", 0.3031, 0.9291, 0.9504], ["Tm", 0.6501, 0.3369, 0.9263], ["O", 0.642, 0.5427, 0.2285], ["Be", 0.1084, 0.4899, 0.4026], ["Tm", 0.8292, 0.0795, 0.4699], ["O", 0.5276, 0.7181, 0.109], ["O", 0.2353, 0.8707, 0.3771], ["Tm", 0.0754, 0.2535, 0.4779], ["O", 0.8385, 0.0168, 0.1275], ["O", 0.6708, 0.3232, 0.3397], ["O", 0.2111, 0.6022, 0.3985], ["O", 0.0394, 0.1199, 0.8682], ["Tm", 0.5989, 0.0666, 0.6515], ["Be", 0.8762, 0.9241, 0.2496], ["O", 0.405, 0.1938, 0.9555], ["O", 0.5801, 0.1788, 0.8127], ["O", 0.5343, 0.3639, 0.5514], ["O", 0.2328, 0.3302, 0.8785], ["O", 0.9862, 0.1197, 0.5929], ["Be", 0.6873, 0.396, 0.2096], ["Tm", 0.8907, 0.2059, 0.7844], ["Tm", 0.1618, 0.4551, 0.7141], ["Be", 0.2901, 0.1716, 0.6375], ["Be", 0.8849, 0.9286, 0.7081], ["O", 0.9698, 0.7835, 0.4825], ["Tm", 0.5153, 0.8084, 0.9133], ["O", 0.7223, 0.8176, 0.9633], ["Be", 0.7, 0.041, 0.1074], ["Tm", 0.2057, 0.16, 0.986], ["O", 0.7955, 0.9125, 0.5913], ["O", 0.0024, 0.3747, 0.823], ["Be", 0.1388, 0.5331, 0.0788], ["O", 0.2196, 0.1203, 0.4332], ["Tm", 0.1658, 0.0272, 0.2519], ["O", 0.8966, 0.2457, 0.3733], ["O", 0.1136, 0.8277, 0.1436], ["O", 0.284, 0.2346, 0.1727], ["Tm", 0.6088, 0.5138, 0.4259], ["O", 0.7986, 0.6731, 0.764], ["Tm", 0.9046, 0.2296, 0.1454], ["O", 0.9785, 0.5503, 0.3521], ["Be", 0.1075, 0.0196, 0.7889], ["O", 0.818, 0.2414, 0.9659], ["Be", 0.3267, 0.9856, 0.7099], ["Be", 0.1169, 0.3931, 0.9336], ["O", 0.6738, 0.438, 0.7492], ["O", 0.4612, 0.4354, 0.9129], ["O", 0.1577, 0.3637, 0.3314], ["O", 0.952, 0.759, 0.9488], ["Tm", 0.3039, 0.7815, 0.146], ["Be", 0.6417, 0.9786, 0.3215], ["O", 0.2668, 0.5728, 0.153], ["O", 0.5057, 0.6137, 0.5582], ["O", 0.2569, 0.8551, 0.6474], ["O", 0.0626, 0.4437, 0.5374], ["O", 0.1011, 0.3685, 0.0808], ["Be", 0.6072, 0.185, 0.3484], ["Tm", 0.915, 0.5915, 0.5503], ["O", 0.7794, 0.4333, 0.5233], ["O", 0.8329, 0.9879, 0.832], ["O", 0.061, 0.1133, 0.1142], ["Tm", 0.4672, 0.1427, 0.14], ["Tm", 0.0642, 0.736, 0.3224], ["O", 0.3984, 0.976, 0.8464], ["Be", 0.9373, 0.5098, 0.2172], ["Be", 0.5126, 0.7685, 0.2506], ["Be", 0.8177, 0.8161, 0.4643], ["O", 0.8332, 0.414, 0.1829], ["O", 0.9956, 0.9866, 0.3417], ["O", 0.7451, 0.5478, 0.9595], ["Tm", 0.1706, 0.7515, 0.7965], ["O", 0.6544, 0.1019, 0.2266], ["O", 0.2097, 0.0777, 0.7071], ["Be", 0.703, 0.9518, 0.8872], ["Tm", 0.3613, 0.3088, 0.4227], ["Be", 0.4937, 0.095, 0.8888], ["Tm", 0.4104, 0.992, 0.4286], ["O", 0.8945, 0.7809, 0.193], ["O", 0.2963, 0.602, 0.6955], ["O", 0.5805, 0.3329, 0.1128], ["Tm", 0.6384, 0.76, 0.6344], ["O", 0.0094, 0.5927, 0.1211], ["O", 0.768, 0.9077, 0.3463], ["O", 0.4957, 0.8667, 0.547], ["O", 0.6279, 0.0724, 0.4463], ["O", 0.4597, 0.17, 0.3374], ["O", 0.4104, 0.6984, 0.3128], ["O", 0.5665, 0.6524, 0.8002], ["Be", 0.6917, 0.578, 0.8186], ["Be", 0.798, 0.3403, 0.4105], ["Be", 0.3709, 0.324, 0.9088], ["Tm", 0.4706, 0.49, 0.7068], ["O", 0.6034, 0.0215, 0.9954], ["O", 0.7431, 0.6852, 0.4798], ["O", 0.0335, 0.6149, 0.7196], ["O", 0.0234, 0.9046, 0.7204], ["O", 0.1676, 0.9485, 0.9073], ["O", 0.4033, 0.0886, 0.6146], ["O", 0.2682, 0.3109, 0.607], ["Be", 0.9943, 0.7398, 0.0932], ["Be", 0.186, 0.3297, 0.195], ["O", 0.319, 0.989, 0.098], ["Tm", 0.9735, 0.9688, 0.9842], ["Be", 0.8201, 0.7642, 0.8799], ["Tm", 0.1025, 0.9537, 0.5418], ["Tm", 0.7302, 0.6788, 0.1121], ["Tm", 0.3445, 0.7174, 0.5259], ["Tm", 0.4672, 0.5012, 0.1244], ["Tm", 0.9387, 0.5549, 0.8827], ["O", 0.3201, 0.7782, 0.9506], ["O", 0.5173, 0.9087, 0.2756]]}, "run_times": ["r²SCAN and HSE06 on the channel's crystal in our DFT code (4 atoms): 11 s on 16 vCPUs (Intel Xeon).", "melt, quench and vibrations of the glass with PET-MAD, 6 runs (117 atoms): 2,082 to 2,470 s each on 4 vCPUs (AMD EPYC).", "r²SCAN relaxation of the glass in our DFT code, 6 runs (117 atoms): 96 to 357 s each on 16 vCPUs (AMD EPYC, Intel Xeon).", "levels of the glass in our DFT code, once with HSE06 and twice with dielectric-dependent PBE0, 6 runs (117 atoms): 217 to 625 s each on 16 vCPUs (AMD EPYC, Intel Xeon).", "melt and quench of the insulator on the channel with PET-MAD, 10 runs (303 atoms): 866 to 1,833 s each on 16 vCPUs (AMD EPYC, Intel Xeon).", "r²SCAN relaxation of the stack in our DFT code, 10 runs (393 atoms): 395 to 1,281 s each on 16 vCPUs (AMD EPYC, Intel Xeon)."]}